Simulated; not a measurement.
{"formula": "C10H10N4PtS4", "space_group": "P-1", "property": "electric field gradients and quadrupole couplings", "method": {"name": "r²SCAN+rVV10", "program": "dft", "known_error": "In our tests on 74 crystals, 83 quadrupole couplings of various elements lay typically 10% from the measured ones, and within 25% four times in five, though small ones can be far off."}, "notes": ["The gradients are for atoms at rest. Vzz is the tensor's principal value of largest size. A coupling is the size of eQVzz/h, for the isotope's tabulated quadrupole moment Q (Stone, IAEA, INDC(NDS)-0833, 2021). A site's number counts its element's sites in the structure's order.", "Spin–orbit coupling is left out, which can move the gradients at and beside Pt. In our tests it moved some heavy elements' by next to nothing, and Bi's in Bi₂Se₃ by over half.", "Our tests had no ²H, and no ¹⁴N in a molecule. Where water or a CH₃, NH₃ or NH₄ group turns, a measured coupling is an average, and can be far smaller."], "caution": "Some of these results are doubtful; see the notes after them.", "structure": {"cell": {"a": 6.627, "b": 8.351, "c": 13.46, "alpha": 100.99, "beta": 104.11, "gamma": 96.26}, "sites": [["Pt", "1a", 0, 0, 0], ["Pt", "1d", 0.5, 0, 0], ["C", "2i", 0.0454, 0.5931, 0.2006], ["C", "2i", 0.0887, 0.3086, 0.1916], ["C", "2i", 0.094, 0.4753, 0.3601], ["C", "2i", 0.1128, 0.1686, 0.2427], ["C", "2i", 0.2033, 0.061, 0.4002], ["C", "2i", 0.2344, 0.3662, 0.4098], ["C", "2i", 0.3211, 0.8819, 0.6456], ["C", "2i", 0.3832, 0.9565, 0.7536], ["C", "2i", 0.4082, 0.2318, 0.7186], ["C", "2i", 0.4244, 0.1265, 0.7896], ["N", "2i", 0.0933, 0.4571, 0.25], ["N", "2i", 0.1735, 0.1963, 0.347], ["N", "2i", 0.2686, 0.8152, 0.5571], ["N", "2i", 0.3967, 0.3216, 0.6619], ["H", "2i", 0.0687, 0.5559, 0.6358], ["H", "2i", 0.0542, 0.7012, 0.2617], ["H", "2i", 0.0511, 0.9876, 0.3927], ["H", "2i", 0.1133, 0.4374, 0.854], ["H", "2i", 0.1584, 0.6192, 0.1563], ["H", "2i", 0.1541, 0.6037, 0.4008], ["H", "2i", 0.2205, 0.3659, 0.4887], ["H", "2i", 0.282, 0.1126, 0.4828], ["H", "2i", 0.2994, -0.02, 0.366], ["H", "2i", 0.3997, 0.4092, 0.4148], ["S", "2i", 0.0574, 0.2819, 0.0606], ["S", "2i", 0.0681, 0.974, 0.1695], ["S", "2i", 0.404, 0.822, 0.8375], ["S", "2i", 0.5025, 0.2221, 0.9217]], "relaxed_in": "r²SCAN+rVV10", "starting_structure": "a measured one from the Crystallography Open Database"}, "values": {"sites": {"Pt1": {"Vzz_1e21_V_per_m2": null}, "Pt2": {"Vzz_1e21_V_per_m2": null}, "C1": {"Vzz_1e21_V_per_m2": 3.53, "asymmetry": 0.07}, "C2": {"Vzz_1e21_V_per_m2": 1.88, "asymmetry": 0.37}, "C3": {"Vzz_1e21_V_per_m2": 3.45, "asymmetry": 0.37}, "C4": {"Vzz_1e21_V_per_m2": 1.94, "asymmetry": 0.48}, "C5": {"Vzz_1e21_V_per_m2": 3.64, "asymmetry": 0.16}, "C6": {"Vzz_1e21_V_per_m2": 3.54, "asymmetry": 0.3}, "C7": {"Vzz_1e21_V_per_m2": -3.61, "asymmetry": 0.1}, "C8": {"Vzz_1e21_V_per_m2": 1.02, "asymmetry": 0.2}, "C9": {"Vzz_1e21_V_per_m2": -3.59, "asymmetry": 0.06}, "C10": {"Vzz_1e21_V_per_m2": 0.88, "asymmetry": 0.65}, "N1": {"Vzz_1e21_V_per_m2": -6.99, "asymmetry": 0.06, "Vzz_axis": "at 83° to its shortest bond (to C)", "isotope": "14N", "quadrupole_coupling_size_MHz": 3.45, "highest_NQR_line_MHz": 2.64}, "N2": {"Vzz_1e21_V_per_m2": -6.91, "asymmetry": 0.04, "Vzz_axis": "at 87° to its shortest bond (to C)", "isotope": "14N", "quadrupole_coupling_size_MHz": 3.41, "highest_NQR_line_MHz": 2.59}, "N3": {"Vzz_1e21_V_per_m2": -7.36, "asymmetry": 0.33, "Vzz_axis": "towards a neighbouring C", "isotope": "14N", "quadrupole_coupling_size_MHz": 3.64, "highest_NQR_line_MHz": 3.03}, "N4": {"Vzz_1e21_V_per_m2": -7.56, "asymmetry": 0.26, "Vzz_axis": "towards a neighbouring C", "isotope": "14N", "quadrupole_coupling_size_MHz": 3.74, "highest_NQR_line_MHz": 3.05}, "H1": {"Vzz_1e21_V_per_m2": 2.59, "asymmetry": 0.06, "isotope": "2H", "quadrupole_coupling_size_MHz": 0.179, "highest_NQR_line_MHz": 0.137}, "H2": {"Vzz_1e21_V_per_m2": 2.82, "asymmetry": 0.09, "isotope": "2H", "quadrupole_coupling_size_MHz": 0.195, "highest_NQR_line_MHz": 0.15}, "H3": {"Vzz_1e21_V_per_m2": 2.73, "asymmetry": 0.07, "isotope": "2H", "quadrupole_coupling_size_MHz": 0.188, "highest_NQR_line_MHz": 0.145}, "H4": {"Vzz_1e21_V_per_m2": 2.62, "asymmetry": 0.08, "isotope": "2H", "quadrupole_coupling_size_MHz": 0.181, "highest_NQR_line_MHz": 0.14}, "H5": {"Vzz_1e21_V_per_m2": 2.64, "asymmetry": 0.08, "isotope": "2H", "quadrupole_coupling_size_MHz": 0.183, "highest_NQR_line_MHz": 0.14}, "H6": {"Vzz_1e21_V_per_m2": 2.6, "asymmetry": 0.07, "isotope": "2H", "quadrupole_coupling_size_MHz": 0.18, "highest_NQR_line_MHz": 0.138}, "H7": {"Vzz_1e21_V_per_m2": 2.64, "asymmetry": 0.09, "isotope": "2H", "quadrupole_coupling_size_MHz": 0.183, "highest_NQR_line_MHz": 0.141}, "H8": {"Vzz_1e21_V_per_m2": 2.75, "asymmetry": 0.09, "isotope": "2H", "quadrupole_coupling_size_MHz": 0.19, "highest_NQR_line_MHz": 0.147}, "H9": {"Vzz_1e21_V_per_m2": 2.72, "asymmetry": 0.07, "isotope": "2H", "quadrupole_coupling_size_MHz": 0.188, "highest_NQR_line_MHz": 0.144}, "H10": {"Vzz_1e21_V_per_m2": 2.61, "asymmetry": 0.07, "isotope": "2H", "quadrupole_coupling_size_MHz": 0.18, "highest_NQR_line_MHz": 0.138}, "S1": {"Vzz_1e21_V_per_m2": 16.2, "asymmetry": 0.21, "isotope": "33S", "quadrupole_coupling_size_MHz": 27.2, "highest_NQR_line_MHz": 13.7}, "S2": {"Vzz_1e21_V_per_m2": 16.1, "asymmetry": 0.04, "isotope": "33S", "quadrupole_coupling_size_MHz": 26.9, "highest_NQR_line_MHz": 13.5}, "S3": {"Vzz_1e21_V_per_m2": 18.4, "asymmetry": 0.38, "isotope": "33S", "quadrupole_coupling_size_MHz": 30.8, "highest_NQR_line_MHz": 15.8}, "S4": {"Vzz_1e21_V_per_m2": 18.2, "asymmetry": 0.31, "isotope": "33S", "quadrupole_coupling_size_MHz": 30.5, "highest_NQR_line_MHz": 15.5}}}, "ground_state": {"method": "r²SCAN+rVV10", "program": "dft", "energy_above_hull_meV_per_atom": 247, "magnetic_order": "none"}, "notes_on_the_results": {"notes": ["In 10²¹ V/m², Vzz comes out as −3.71 (asymmetry 0.75) at Pt1 and −11.9 (asymmetry 0.71) at Pt2. That isn't given as a value, since it's what is left of large parts that cancel, on which our codes have disagreed.", "By Löwdin's projections, N1's p orbital along the axis of Vzz holds 1.48 electrons, and the two across it 1.18 each on average; N3's p orbital along the axis of Vzz holds 1.49 electrons, and the two across it 1.13 each on average; N4's p orbital along the axis of Vzz holds 1.49 electrons, and the two across it 1.13 each on average. These counts move charge from anions to cations, so they compare only between sites with like neighbours, and to about 0.03 electron. In our tests such counts followed large changes of a gradient, but not always those of about 10%.", "The remaining notes are on the crystal's structure and ground state.", "In r²SCAN+rVV10, a gap as narrow as this crystal's is often half the real one, or less."]}, "run_times": {"this_property": ["r²SCAN+rVV10 single point with electric field gradients (58 atoms, 72 k-points): 34 s on 16 vCPUs (AMD EPYC).", "r²SCAN+rVV10 single point (58 atoms, 72 k-points): 2.0 min on 16 vCPUs (Intel Xeon).", "Together these used 41 vCPU-minutes."]}}